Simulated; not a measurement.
{"formula": "SrCa3Se4", "space_group": "P4/mmm", "property": "lattice thermal conductivity", "of": {"temperature_K": 300}, "method": {"name": "the phonons' Boltzmann equation with three-phonon, four-phonon and isotope scattering, and wave-like tunnelling between branches, on forces from r²SCAN+rVV10", "program": "The DFT code, phono3py 4.13 and FourPhonon 1.3, with our own scripts for the force constants", "known_error": "In our test of r²SCAN near 300 K on 44 crystals that are bonded in three dimensions, it lay typically 13% above single crystals' measured values and 50% above polycrystals', and one in ten was off by a factor of 2."}, "notes": ["Sr and Ca are ordered here on sites with like surroundings, over which a real sample may mix them at random. The conductivity is the ordered model's. Scattering by disorder is left out, so the disordered alloy's may be several times lower, above all where it mixes unlike masses.", "The conductivity is a mean over directions, for the perfect lattice as it is at 0 K, whether or not that survives to this temperature.", "The force constants were fitted to the forces in 90 randomly displaced supercells, with Born charges found by perturbation theory with r²SCAN.", "The strongest bonds set the cubic forces' share, which says little of a loosely held atom.", "The carriers' medians are weighted by the heat that each mode carries, and that of the free path needn't be the product of the other two. These medians follow whichever modes still carry the heat, so more scattering can raise them.", "Branches are counted from the lowest at each wavevector.", "The phonons' mesh has 1,445 wavevectors, and a listed mode's share of the heat is that of all its equivalent wavevectors together. The modes nearest Γ also stand for the longer waves that the mesh misses, so their shares, and those of the lowest frequencies, depend on the mesh.", "Tunnelling between branches is in the conductivity, and is left out of the shares of the heat and of the medians.", "An element's sites are numbered in the order in which the structure lists them.", "Wavevectors q are in the reciprocal axes of the conventional cell.", "The remaining notes are on the crystal's structure and ground state.", "The gap in r²SCAN+rVV10 is typically 20 to 30% too narrow, by our tests."], "caution": "The crystal's structure or ground state is in some doubt; see the notes after the results.", "structure": {"cell": {"a": 4.247, "c": 11.979}, "sites": [["Sr", "1a", 0, 0, 0], ["Ca", "1b", 0, 0, 0.5], ["Ca", "2h", 0.5, 0.5, 0.2536], ["Se", "1c", 0.5, 0.5, 0], ["Se", "1d", 0.5, 0.5, 0.5], ["Se", "2g", 0, 0, 0.256]], "relaxed_in": "r²SCAN+rVV10", "starting_structure": "a calculated one from the Open Quantum Materials Database"}, "values": {"conductivity_W_per_m_K": 11, "conductivity_by_axis_W_per_m_K": {"a": 12, "b": 12, "c": 8.0}, "isotopically_pure_conductivity_W_per_m_K": 11, "conductivity_in_100_nm_grains_W_per_m_K": 6.4, "conductivity_by_axis_within_one_100_nm_grain_W_per_m_K": {"a": 7.3, "b": 7.3, "c": 4.5}, "frequency_below_which_heat_is_carried_in_100_nm_grains_cm-1": {"50%": 90, "90%": 136}, "percent_of_heat_by_the_lowest_three_branches_in_100_nm_grains": 41, "lattice_thermal_diffusivity_mm2_per_s": 7.3, "isochoric_heat_capacity_MJ_per_m3_K": 1.47, "heat_carriers": {"median_free_path_nm": 32, "median_speed_km_per_s": 2.4, "median_lifetime_ps": 13, "percent_of_heat_capacity_that_carries_half_the_heat": 3.6}, "frequency_below_which_heat_is_carried_cm-1": {"50%": 69, "90%": 125}, "percent_of_heat_by_frequency_cm-1": {"0 to 20": 15, "20 to 40": 16, "40 to 60": 14, "60 to 80": 13, "80 to 100": 16, "100 to 120": 13, "120 to 140": 8, "140 to 160": 2, "over 160": 4}, "percent_of_heat_by_branch": {"1": 32, "2": 15, "3": 11, "4": 6, "5": 6, "6": 4, "7 to 24": 26}, "modes_that_carry_the_most_heat": [{"branch": 1, "at": "q = (1/17, 0, 0)", "equivalent_wavevectors": 4, "frequency_cm-1": 12, "speed_km_per_s": 2.6, "lifetime_ps": 910, "percent_of_heat": 5.0}, {"branch": 1, "at": "q = (1/17, 1/17, 0)", "equivalent_wavevectors": 4, "frequency_cm-1": 16, "speed_km_per_s": 2.4, "lifetime_ps": 730, "percent_of_heat": 3.2}, {"branch": 1, "at": "q = (1/17, 1/17, 1/5)", "equivalent_wavevectors": 8, "frequency_cm-1": 22, "speed_km_per_s": 2.5, "lifetime_ps": 340, "percent_of_heat": 3.1}, {"branch": 2, "at": "q = (1/17, 1/17, 0)", "equivalent_wavevectors": 4, "frequency_cm-1": 17, "speed_km_per_s": 2.5, "lifetime_ps": 480, "percent_of_heat": 2.2}, {"branch": 2, "at": "q = (0, 0, 1/5)", "equivalent_wavevectors": 2, "frequency_cm-1": 14, "speed_km_per_s": 2.5, "lifetime_ps": 590, "percent_of_heat": 2.0}, {"branch": 1, "at": "q = (0, 0, 1/5)", "equivalent_wavevectors": 2, "frequency_cm-1": 14, "speed_km_per_s": 2.5, "lifetime_ps": 590, "percent_of_heat": 2.0}, {"branch": 1, "at": "q = (2/17, 1/17, 0)", "equivalent_wavevectors": 8, "frequency_cm-1": 26, "speed_km_per_s": 2.4, "lifetime_ps": 210, "percent_of_heat": 1.6}, {"branch": 3, "at": "q = (1/17, 0, 0)", "equivalent_wavevectors": 4, "frequency_cm-1": 22, "speed_km_per_s": 4.8, "lifetime_ps": 69, "percent_of_heat": 1.3}], "heat_capacity_weighted_anharmonic_linewidth_percent_of_frequency": 0.95, "cubic_forces_at_classical_thermal_displacements_percent_of_harmonic": 18, "four_phonon_percent_of_heat_carrying_phonons_scattering": 11, "tunnelling_percent_of_conductivity": 2}, "ground_state": {"method": "r²SCAN+rVV10", "program": "dft", "energy_above_hull_meV_per_atom": 18, "magnetic_order": "none"}, "notes_on_the_results": {"notes": ["The conductivity would be 16% higher without four-phonon scattering, and 1% lower in the relaxation-time approximation.", "Our own correction for the longest sound waves, which phono3py's mesh samples poorly, gives 8% of the conductivity.", "The grains' walls are taken to scatter every phonon. The conductivity in grains includes 0.21 W/(m K) of tunnelling, which was calculated again with the walls' scattering added to the modes' widths. The values by axis within one grain include tunnelling.", "By the fitted force constants, the lowest optical mode at Γ is 57 cm⁻¹, moving the atoms mostly perpendicular to c, with 55% of its kinetic energy on Se (27% on Se1 and 25% on Se2), 32% on Sr and 13% on Ca (12% on Ca1); and the lowest mode of the waves that double the cell, at Z, is 33 cm⁻¹, moving the atoms mostly perpendicular to c, with 53% of its kinetic energy on Se (31% on Se1 and 23% on Se3), 35% on Sr and 12% on Ca (12% on Ca2). Under 40 cm⁻¹ the fit can be off by tens of cm⁻¹, and can hide a weak instability. A mode can be low because its atoms are heavy, so these shares needn't show which atom is held most loosely.", "A separate calculation of its harmonic spectrum, by frozen waves, found no imaginary mode at its own wavevectors.", "The remaining notes are on the crystal's structure and ground state.", "Another structure of this formula, one from Alexandria in space group Cmmm, lies 6 meV per atom below the crystal."]}, "run_times": {"this_property": ["Drawing of randomly displaced supercells: 1 s on 4 vCPUs (Intel Xeon).", "r²SCAN+rVV10 single point, 94 runs: from 4 s (24 atoms, 12 k-points) to 31 s (40 atoms, 2×2×2 k-mesh) on 16 vCPUs, summing to 19 min.", "r²SCAN DFPT permittivity and Born charges with their ground state (8 atoms, 100 k-points, further k-points of its own for the field's response): 11 s on 16 vCPUs (AMD EPYC).", "phono3py and FourPhonon, phonon Boltzmann transport with three-phonon scattering and randomly sampled four-phonon processes, after a fit of force constants to given forces (8 atoms, 1,445 three-phonon q-points): 4.2 min on 16 vCPUs (AMD EPYC).", "Together these used 6.1 vCPU-hours."]}}